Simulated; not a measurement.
{"formula": "Ca3MgP", "space_group": "P2_1/m", "property": "magnetic ground state among collinear orders", "method": {"name": "r²SCAN+rVV10", "program": "dft", "known_error": "On metals with no moment on V to Ni or in an f shell in our tests, it told rightly whether a magnet has a net moment or is an antiferromagnet in 4 of 7, gave moments to 7 of 18 that have no magnetic order, and made weak magnets' moments several times too large. Its competing phases and elements may have used any of our builds. Put on one zero, their energies agreed within 0.13 meV per atom in nine of ten, but about one magnetic run in fifty ended in another state."}, "notes": ["The moments are spins alone, and a site's is that within a sphere whose radius is about 0.4 of its atom's shortest bond.", "A label such as Ca2 counts that element's sites, in the structure's order."], "caution": "Some of these results are doubtful; see the notes after them.", "structure": {"cell": {"a": 7.395, "b": 4.315, "c": 9.584, "beta": 99.95}, "sites": [["Ca", "2e", 0.0334, 0.25, 0.1552], ["Ca", "2e", 0.5393, 0.25, 0.156], ["Ca", "2e", 0.6646, 0.25, 0.6067], ["Mg", "2e", 0.1405, 0.25, 0.586], ["P", "2e", 0.7307, 0.25, 0.914]], "relaxed_in": "r²SCAN+rVV10", "starting_structure": "a calculated one from the Alexandria database"}, "values": {"magnetic_order": "ferromagnetic", "kind_of_order_is_decided_in_this_method": false, "net_moment_μB_per_formula_unit": 0.41, "magnetisation_T": 0.031, "site_moments_μB": {"Ca2": 0.03, "Ca3": 0.03}, "spin_polarisation_at_fermi_level_percent": -8, "list_of_orders": [{"order": "parallel spins", "energy_meV_per_magnetic_atom": 0}, {"order": "no moments", "energy_meV_per_magnetic_atom": 5.0}]}, "ground_state": {"method": "r²SCAN+rVV10", "program": "dft", "energy_above_hull_meV_per_atom": 57}, "notes_on_the_results": {"notes": ["By their coarse meshes of k-points, the list's energies can be several meV off.", "The polarisation is averaged over about 0.1 eV, and is negative since it favours the minority spin.", "The magnetic order is undecided, since the lowest states are too close to rank with confidence. One of them has no moments, and the values are for another. DFT often gives a metal weak moments that the real one lacks, so this one's may not be real.", "No state is clearly lower than this one, of those found from seven collinear starts. The list's distances and energies, per Ca, are from rougher runs with fewer k-points, on the structure relaxed from parallel spins. With the two compared states relaxed and with the full k-points, the best other state lies 2.8 meV per Ca higher. Most of the moment lies outside the spheres of the atoms that count as magnetic, so these energies aren't couplings between those atoms' spins. One rougher run, whose opposed spins are slight within the atomic spheres, ended 3.6 meV per Ca above parallel spins, and isn't counted among the other states."]}}